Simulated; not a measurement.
{"formula": "ZrTiCSe", "space_group": "P-6m2", "property": "electric field gradients and quadrupole couplings", "method": {"name": "r²SCAN", "program": "dft", "known_error": "In our tests on 74 crystals, 83 quadrupole couplings of various elements lay typically 10% from the measured ones, and within 25% four times in five, though small ones can be far off."}, "notes": ["The gradients are for atoms at rest. Vzz is the tensor's principal value of largest size. A coupling is the size of eQVzz/h, for the isotope's tabulated quadrupole moment Q (Stone, IAEA, INDC(NDS)-0833, 2021). A site's number counts its element's sites in the structure's order."], "caution": "Some of these results are doubtful; see the notes after them.", "structure": {"cell": {"a": 3.38, "c": 12.103}, "sites": [["Zr", "2g", 0, 0, 0.337], ["Ti", "2h", "1/3", "2/3", 0.148], ["C", "2i", "2/3", "1/3", 0.2343], ["Se", "1a", 0, 0, 0], ["Se", "1d", "1/3", "2/3", 0.5]], "relaxed_in": "r²SCAN", "starting_structure": "a calculated one from the Open Quantum Materials Database"}, "values": {"sites": {"Zr": {"Vzz_1e21_V_per_m2": 2.05, "asymmetry": 0.0, "isotope": "91Zr", "quadrupole_coupling_size_MHz": 8.74, "highest_NQR_line_MHz": 2.62}, "Ti": {"Vzz_1e21_V_per_m2": 0.72, "asymmetry": 0.0, "Vzz_axis": "along c", "isotope": "49Ti", "quadrupole_coupling_size_MHz": 4.28, "highest_NQR_line_MHz": 0.917}, "C": {"Vzz_1e21_V_per_m2": 0.35, "asymmetry": 0.0}, "Se1": {"Vzz_1e21_V_per_m2": 3.57, "asymmetry": 0.0}, "Se2": {"Vzz_1e21_V_per_m2": 8.95, "asymmetry": 0.0}}}, "ground_state": {"method": "r²SCAN", "program": "dft", "energy_above_hull_meV_per_atom": 29, "magnetic_order": "none"}, "notes_on_the_results": {"notes": ["At Zr, C, Se1 and Se2, a coarser mesh of k-points may change the gradient by up to a quarter, or by 0.04 × 10²¹ V/m² where it is small."]}, "run_times": {"this_property": ["r²SCAN single point with electric field gradients (8 atoms, 4,032 k-points): 18 s on 16 vCPUs (Intel Xeon).", "r²SCAN single point with electric field gradients (8 atoms, 2,166 k-points): 42 s on 4 vCPUs (Intel Xeon).", "Together these used 7.6 vCPU-minutes."]}}